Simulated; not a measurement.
{"formula": "Tl3SeBr", "space_group": "C2/m", "property": "band gap", "method": {"name": "HSE06, without phonons or spin–orbit coupling, but for the values that name the coupling", "program": "dft", "known_error": "In our tests on 27 semiconductors to which it gave under 1 eV, HSE06 missed the measured gap by 0.2 eV on average."}, "notes": ["HSE06's band edges were sought on its k-mesh, at points where the ground state's bands lie at or near their edges, and where its own levels pointed to a narrower gap. So a place that symmetry doesn't fix is usually taken from those bands, and is only rough.", "The change that spin–orbit coupling makes to the gap is from HSE06 made self-consistent with it.", "In our tests on five halides of Tl or Pb, HSE06's gap with the coupling was 0.4 to 1.0 eV narrower than the measured one.", "Coordinates of k are in the reciprocal axes of the conventional cell."], "caution": "The crystal's structure or ground state is in some doubt; see the notes after the results.", "structure": {"cell": {"a": 12.22, "b": 4.32, "c": 12.787, "beta": 104.49}, "sites": [["Tl", "4i", 0.1008, 0, 0.1902], ["Tl", "4i", 0.1248, 0, 0.6025], ["Tl", "4i", 0.3905, 0, 0.0708], ["Se", "4i", 0.2285, 0, 0.8444], ["Br", "4i", 0.4155, 0, 0.6185]], "relaxed_in": "r²SCAN+rVV10", "starting_structure": "a calculated one from the Alexandria database"}, "values": {"band_gap_eV": 0.77, "gap_type": "indirect", "valence_top_at": "near k = (0.29, 0, 0.38)", "conduction_bottom_at": "near k = (0.63, 0.47, −0.47)", "least_direct_gap_eV": 1.29, "least_direct_gap_at": "near k = (0.99, 0.35, −0.49)", "band_gap_with_spin_orbit_eV": 0.64, "least_direct_gap_with_spin_orbit_eV": 1.16}, "ground_state": {"method": "r²SCAN+rVV10", "program": "dft", "energy_above_hull_meV_per_atom": 64, "band_gap_eV": 0.58, "band_gap_with_spin_orbit_eV": 0.46, "magnetic_order": "none"}, "notes_on_the_results": {"notes": ["The remaining notes are on the crystal's structure and ground state.", "The crystal's strongest bonds, judged by their lengths, formed layers before its relaxation, and now form a three-dimensional network."]}, "run_times": {"this_property": ["HSE06 single point with band energies, 2 runs (10 atoms): 15 s (60 k-points, bands at 10 k-points) and 16 s (15 k-points, bands at 4 k-points) on 16 vCPUs.", "HSE06+SOC single point with band energies (10 atoms, 15 k-points, bands at 4 k-points): 2.2 min on 16 vCPUs (Intel Xeon).", "Together these used 43 vCPU-minutes."]}}